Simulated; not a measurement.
{"material": "amorphous B₀.₇Sc₀.₃O₀.₉₁N₀.₃₉ on GaN", "family": "amorphous insulators on GaN and silicon carbide", "design": {"channel": "GaN", "host": "B", "guest": "Sc", "share": 0.3, "nitrogen": 0.3}, "what": "one periodic stack of amorphous B₀.₇Sc₀.₃O₀.₉₁N₀.₃₉ and GaN(0001), with two interfaces", "formula": "Ga120Sc18B42H18N146O60", "method": "Quenched from the melt with the learned potential PET-MAD, and partly relaxed in r²SCAN with the channel's inner planes held. The barriers use this stack's line-up, HSE06 edges for the channel, and dielectric-dependent PBE0 edges for the vibrating glass. The channel is two mirrored halves, whose backs are capped with hydrogen and face each other across a gap.", "check_against_measurements": {"summary": "Barriers for holes were compared with 18 photoemission values from three groups, mostly of simple oxides on GaN. A change of insulator within one group's values was 0.63 eV off, against 1.03 eV for predicting no change, but among the metal oxides alone it was hardly better than predicting no change. Barriers for electrons failed the same check (1.6 eV off, no better than no change), and oxynitrides, the interface's own dipole and the other properties are unchecked.", "properties": {"barrier for holes": {"bar": "missed, with an error in a change of 0.63 eV, where 0.5 was allowed and predicting no change gives 1.03", "least_change_taken_as_resolved": "0.65 eV"}}, "failed": {"barrier for electrons": "an error in a change of 1.63 eV, against a bar of 0.50 and 1.60 for predicting no change"}}, "known_limit": "Against 12 measured cases on GaN and SiC, ten of this method's conduction edges were within about 0.8 eV, as often high as low. MgO's was about 3 eV too low, and that of an oxide of Al and Ti 1.5 eV too high. So a change in the barrier for electrons between insulators was no better than predicting none.", "caveats": ["By our own rule, a cell is partly crystallised if its cations' strongest Bragg peak is over half a perfect crystal's. Glassy ones have 0.15 to 0.4 of it, and some lie between.", "The hybrid's gaps of these glasses can miss those of real films by about 2 eV either way. Silica's is 9.9 eV against a measured 8.9 (Afanas'ev and Stesmans, 2000), and MgO's barriers on GaN are 2.3 eV for holes and 0.1 for electrons, against a measured 1.2 and 2.8 (Supardan and colleagues, 2019)."], "quench_ps": 13.8, "partly_crystallised": false, "strongest_bragg_peak_of_the_cations": 0.117, "barriers_ev": {"electrons": 3.35, "holes": -0.326}, "r2scan_gap_at_one_k_point_ev": 0.742, "largest_force_left_ev_angstrom": 0.346, "structure_from_learned_potential": {"lattice_angstrom": [[9.567, 5.524, 0.0], [-9.567, 5.524, 0.0], [0.0, 0.0, 47.364]], "sites_fractional": [["Ga", 0.9949, 0.4933, 0.5949], ["Ga", 0.1666, 0.825, 0.5929], ["Ga", 0.9987, 0.9909, 0.5894], ["Ga", 0.1758, 0.3369, 0.5915], ["Ga", 0.3427, 0.674, 0.593], ["Ga", 0.3269, 0.1587, 0.5897], ["Ga", 0.497, 0.4998, 0.5917], ["Ga", 0.675, 0.8311, 0.5893], ["Ga", 0.5003, 0.0024, 0.5925], ["Ga", 0.6591, 0.3285, 0.5901], ["Ga", 0.8295, 0.6544, 0.5911], ["Ga", 0.8318, 0.1569, 0.5928], ["N", 0.1672, 0.6589, 0.5801], ["N", 0.3323, 0.9949, 0.5775], ["N", 0.1639, 0.164, 0.5783], ["N", 0.3353, 0.5065, 0.5782], ["N", 0.5095, 0.839, 0.5797], ["N", 0.4917, 0.3302, 0.5785], ["N", 0.6673, 0.6627, 0.5773], ["N", 0.8357, 0.9959, 0.5772], ["N", 0.6681, 0.1647, 0.5789], ["N", 0.8289, 0.491, 0.5779], ["N", 0.9991, 0.8207, 0.5785], ["N", 0.001, 0.3279, 0.5813], ["Ga", 0.1664, 0.6653, 0.5383], ["Ga", 0.3331, 0.9988, 0.5368], ["Ga", 0.1664, 0.1669, 0.5368], ["Ga", 0.3337, 0.5015, 0.5371], ["Ga", 0.5008, 0.8341, 0.5374], ["Ga", 0.499, 0.3334, 0.5369], ["Ga", 0.6669, 0.6658, 0.5365], ["Ga", 0.8336, 0.0001, 0.5364], ["Ga", 0.6669, 0.1661, 0.5374], ["Ga", 0.8334, 0.4991, 0.5371], ["Ga", 0.0002, 0.8308, 0.5371], ["Ga", 0.0, 0.3332, 0.5385], ["N", 0.0, 0.5, 0.524], ["N", 0.1667, 0.8333, 0.524], ["N", 0.0, 0.0, 0.524], ["N", 0.1667, 0.3333, 0.524], ["N", 0.3333, 0.6667, 0.524], ["N", 0.3333, 0.1667, 0.524], ["N", 0.5, 0.5, 0.524], ["N", 0.6667, 0.8333, 0.524], ["N", 0.5, 0.0, 0.524], ["N", 0.6667, 0.3333, 0.524], ["N", 0.8333, 0.6667, 0.524], ["N", 0.8333, 0.1667, 0.524], ["Ga", 0.0, 0.5, 0.4827], ["Ga", 0.1667, 0.8333, 0.4827], ["Ga", 0.0, 0.0, 0.4827], ["Ga", 0.1667, 0.3333, 0.4827], ["Ga", 0.3333, 0.6667, 0.4827], ["Ga", 0.3333, 0.1667, 0.4827], ["Ga", 0.5, 0.5, 0.4827], ["Ga", 0.6667, 0.8333, 0.4827], ["Ga", 0.5, 0.0, 0.4827], ["Ga", 0.6667, 0.3333, 0.4827], ["Ga", 0.8333, 0.6667, 0.4827], ["Ga", 0.8333, 0.1667, 0.4827], ["N", 0.1667, 0.6667, 0.4692], ["N", 0.3333, 1.0, 0.4692], ["N", 0.1667, 0.1667, 0.4692], ["N", 0.3333, 0.5, 0.4692], ["N", 0.5, 0.8333, 0.4692], ["N", 0.5, 0.3333, 0.4692], ["N", 0.6667, 0.6667, 0.4692], ["N", 0.8333, 1.0, 0.4692], ["N", 0.6667, 0.1667, 0.4692], ["N", 0.8333, 0.5, 0.4692], ["N", 0.0, 0.8333, 0.4692], ["N", 1.0, 0.3333, 0.4692], ["Ga", 0.1667, 0.6667, 0.4279], ["Ga", 0.3333, 1.0, 0.4279], ["Ga", 0.1667, 0.1667, 0.4279], ["Ga", 0.3333, 0.5, 0.4279], ["Ga", 0.5, 0.8333, 0.4279], ["Ga", 0.5, 0.3333, 0.4279], ["Ga", 0.6667, 0.6667, 0.4279], ["Ga", 0.8333, 1.0, 0.4279], ["Ga", 0.6667, 0.1667, 0.4279], ["Ga", 0.8333, 0.5, 0.4279], ["Ga", 0.0, 0.8333, 0.4279], ["Ga", 1.0, 0.3333, 0.4279], ["N", 0.0, 0.5, 0.4144], ["N", 0.1667, 0.8333, 0.4144], ["N", 0.0, 0.0, 0.4144], ["N", 0.1667, 0.3333, 0.4144], ["N", 0.3333, 0.6667, 0.4144], ["N", 0.3333, 0.1667, 0.4144], ["N", 0.5, 0.5, 0.4144], ["N", 0.6667, 0.8333, 0.4144], ["N", 0.5, 0.0, 0.4144], ["N", 0.6667, 0.3333, 0.4144], ["N", 0.8333, 0.6667, 0.4144], ["N", 0.8333, 0.1667, 0.4144], ["Ga", 0.0, 0.5, 0.373], ["Ga", 0.1667, 0.8333, 0.373], ["Ga", 0.0, 0.0, 0.373], ["Ga", 0.1667, 0.3333, 0.373], ["Ga", 0.3333, 0.6667, 0.373], ["Ga", 0.3333, 0.1667, 0.373], ["Ga", 0.5, 0.5, 0.373], ["Ga", 0.6667, 0.8333, 0.373], ["Ga", 0.5, 0.0, 0.373], ["Ga", 0.6667, 0.3333, 0.373], ["Ga", 0.8333, 0.6667, 0.373], ["Ga", 0.8333, 0.1667, 0.373], ["N", 0.1667, 0.6667, 0.3595], ["N", 0.3333, 1.0, 0.3595], ["N", 0.1667, 0.1667, 0.3595], ["N", 0.3333, 0.5, 0.3595], ["N", 0.5, 0.8333, 0.3595], ["N", 0.5, 0.3333, 0.3595], ["N", 0.6667, 0.6667, 0.3595], ["N", 0.8333, 1.0, 0.3595], ["N", 0.6667, 0.1667, 0.3595], ["N", 0.8333, 0.5, 0.3595], ["N", 0.0, 0.8333, 0.3595], ["N", 1.0, 0.3333, 0.3595], ["H", 0.3333, 1.0, 0.338], ["H", 0.1667, 0.1667, 0.338], ["H", 0.3333, 0.5, 0.338], ["H", 0.5, 0.8333, 0.338], ["H", 0.6667, 0.6667, 0.338], ["H", 0.6667, 0.1667, 0.338], ["H", 0.8333, 0.5, 0.338], ["H", 0.0, 0.8333, 0.338], ["H", 1.0, 0.3333, 0.338], ["Ga", 0.998, 0.4936, 0.9991], ["Ga", 0.1685, 0.8321, 0.0078], ["Ga", 0.0072, 0.0052, 0.0037], ["Ga", 0.169, 0.3341, 0.0024], ["Ga", 0.3337, 0.6607, 0.9991], ["Ga", 0.3289, 0.1629, 0.9956], ["Ga", 0.5012, 0.4986, 0.0067], ["Ga", 0.6696, 0.8411, 0.0009], ["Ga", 0.4891, 0.992, 0.9969], ["Ga", 0.6692, 0.3312, 0.999], ["Ga", 0.8425, 0.6761, 0.9983], ["Ga", 0.8327, 0.1635, 0.0001], ["N", 0.167, 0.6621, 0.0124], ["N", 0.3324, 0.002, 0.0137], ["N", 0.1755, 0.172, 0.0145], ["N", 0.3372, 0.5024, 0.0155], ["N", 0.4959, 0.8298, 0.013], ["N", 0.4995, 0.3303, 0.0128], ["N", 0.6708, 0.6701, 0.0113], ["N", 0.8378, 0.0007, 0.0145], ["N", 0.6608, 0.1583, 0.0126], ["N", 0.834, 0.5043, 0.0119], ["N", 0.002, 0.8324, 0.016], ["N", 0.9988, 0.3291, 0.0143], ["Ga", 0.1666, 0.6639, 0.0553], ["Ga", 0.3359, 0.003, 0.0552], ["Ga", 0.1695, 0.1681, 0.0553], ["Ga", 0.3329, 0.5006, 0.0564], ["Ga", 0.4988, 0.8334, 0.0544], ["Ga", 0.4996, 0.3306, 0.0548], ["Ga", 0.6689, 0.6687, 0.0551], ["Ga", 0.834, 0.0011, 0.0555], ["Ga", 0.6656, 0.1648, 0.0541], ["Ga", 0.8332, 0.5004, 0.054], ["Ga", 0.9989, 0.8328, 0.0566], ["Ga", 0.9991, 0.3321, 0.0552], ["N", 0.0, 0.5, 0.0683], ["N", 0.1667, 0.8333, 0.0683], ["N", 0.0, 0.0, 0.0683], ["N", 0.1667, 0.3333, 0.0683], ["N", 0.3333, 0.6667, 0.0683], ["N", 0.3333, 0.1667, 0.0683], ["N", 0.5, 0.5, 0.0683], ["N", 0.6667, 0.8333, 0.0683], ["N", 0.5, 0.0, 0.0683], ["N", 0.6667, 0.3333, 0.0683], ["N", 0.8333, 0.6667, 0.0683], ["N", 0.8333, 0.1667, 0.0683], ["Ga", 0.0, 0.5, 0.1097], ["Ga", 0.1667, 0.8333, 0.1097], ["Ga", 0.0, 0.0, 0.1097], ["Ga", 0.1667, 0.3333, 0.1097], ["Ga", 0.3333, 0.6667, 0.1097], ["Ga", 0.3333, 0.1667, 0.1097], ["Ga", 0.5, 0.5, 0.1097], ["Ga", 0.6667, 0.8333, 0.1097], ["Ga", 0.5, 0.0, 0.1097], ["Ga", 0.6667, 0.3333, 0.1097], ["Ga", 0.8333, 0.6667, 0.1097], ["Ga", 0.8333, 0.1667, 0.1097], ["N", 0.1667, 0.6667, 0.1232], ["N", 0.3333, 1.0, 0.1232], ["N", 0.1667, 0.1667, 0.1232], ["N", 0.3333, 0.5, 0.1232], ["N", 0.5, 0.8333, 0.1232], ["N", 0.5, 0.3333, 0.1232], ["N", 0.6667, 0.6667, 0.1232], ["N", 0.8333, 1.0, 0.1232], ["N", 0.6667, 0.1667, 0.1232], ["N", 0.8333, 0.5, 0.1232], ["N", 0.0, 0.8333, 0.1232], ["N", 1.0, 0.3333, 0.1232], ["Ga", 0.1667, 0.6667, 0.1645], ["Ga", 0.3333, 1.0, 0.1645], ["Ga", 0.1667, 0.1667, 0.1645], ["Ga", 0.3333, 0.5, 0.1645], ["Ga", 0.5, 0.8333, 0.1645], ["Ga", 0.5, 0.3333, 0.1645], ["Ga", 0.6667, 0.6667, 0.1645], ["Ga", 0.8333, 1.0, 0.1645], ["Ga", 0.6667, 0.1667, 0.1645], ["Ga", 0.8333, 0.5, 0.1645], ["Ga", 0.0, 0.8333, 0.1645], ["Ga", 1.0, 0.3333, 0.1645], ["N", 0.0, 0.5, 0.178], ["N", 0.1667, 0.8333, 0.178], ["N", 0.0, 0.0, 0.178], ["N", 0.1667, 0.3333, 0.178], ["N", 0.3333, 0.6667, 0.178], ["N", 0.3333, 0.1667, 0.178], ["N", 0.5, 0.5, 0.178], ["N", 0.6667, 0.8333, 0.178], ["N", 0.5, 0.0, 0.178], ["N", 0.6667, 0.3333, 0.178], ["N", 0.8333, 0.6667, 0.178], ["N", 0.8333, 0.1667, 0.178], ["Ga", 0.0, 0.5, 0.2193], ["Ga", 0.1667, 0.8333, 0.2193], ["Ga", 0.0, 0.0, 0.2193], ["Ga", 0.1667, 0.3333, 0.2193], ["Ga", 0.3333, 0.6667, 0.2193], ["Ga", 0.3333, 0.1667, 0.2193], ["Ga", 0.5, 0.5, 0.2193], ["Ga", 0.6667, 0.8333, 0.2193], ["Ga", 0.5, 0.0, 0.2193], ["Ga", 0.6667, 0.3333, 0.2193], ["Ga", 0.8333, 0.6667, 0.2193], ["Ga", 0.8333, 0.1667, 0.2193], ["N", 0.1667, 0.6667, 0.2329], ["N", 0.3333, 1.0, 0.2329], ["N", 0.1667, 0.1667, 0.2329], ["N", 0.3333, 0.5, 0.2329], ["N", 0.5, 0.8333, 0.2329], ["N", 0.5, 0.3333, 0.2329], ["N", 0.6667, 0.6667, 0.2329], ["N", 0.8333, 1.0, 0.2329], ["N", 0.6667, 0.1667, 0.2329], ["N", 0.8333, 0.5, 0.2329], ["N", 0.0, 0.8333, 0.2329], ["N", 1.0, 0.3333, 0.2329], ["H", 0.3333, 1.0, 0.2544], ["H", 0.1667, 0.1667, 0.2544], ["H", 0.3333, 0.5, 0.2544], ["H", 0.5, 0.8333, 0.2544], ["H", 0.6667, 0.6667, 0.2544], ["H", 0.6667, 0.1667, 0.2544], ["H", 0.8333, 0.5, 0.2544], ["H", 0.0, 0.8333, 0.2544], ["H", 1.0, 0.3333, 0.2544], ["O", 0.3113, 0.7817, 0.9115], ["O", 0.4574, 0.6253, 0.8314], ["Sc", 0.0627, 0.3787, 0.8739], ["B", 0.8239, 0.1803, 0.6521], ["O", 0.521, 0.235, 0.7855], ["B", 0.26, 0.7376, 0.6416], ["O", 0.2224, 0.4489, 0.9207], ["B", 0.1014, 0.0678, 0.77], ["O", 0.0843, 0.3314, 0.7669], ["O", 0.7545, 0.6019, 0.6298], ["B", 0.9604, 0.5878, 0.7581], ["O", 0.2534, 0.3541, 0.6285], ["B", 0.9505, 0.5176, 0.806], ["Sc", 0.8653, 0.639, 0.7078], ["O", 0.3301, 0.6158, 0.9598], ["N", 0.4776, 0.0379, 0.6343], ["O", 0.0048, 0.8707, 0.8355], ["B", 0.5401, 0.3693, 0.7796], ["O", 0.3526, 0.7342, 0.7356], ["O", 0.5272, 0.7113, 0.9067], ["O", 0.4535, 0.6495, 0.7013], ["N", 0.6598, 0.999, 0.921], ["O", 0.3658, 0.0586, 0.8401], ["N", 0.5303, 0.2662, 0.7055], ["B", 0.2746, 0.7936, 0.7947], ["B", 0.0101, 0.0752, 0.8953], ["B", 0.386, 0.5056, 0.6998], ["B", 0.0339, 0.4186, 0.7698], ["B", 0.8327, 0.3646, 0.8445], ["B", 0.6311, 0.1985, 0.7838], ["O", 0.7256, 0.7977, 0.6322], ["Sc", 0.5712, 0.1064, 0.8497], ["Sc", 0.3055, 0.0762, 0.7981], ["Sc", 0.5523, 0.9145, 0.6607], ["N", 0.9012, 0.5823, 0.7862], ["Sc", 0.0771, 0.7382, 0.8503], ["N", 0.7808, 0.7281, 0.7937], ["B", 0.374, 0.6773, 0.76], ["B", 0.2521, 0.4784, 0.9495], ["Sc", 0.7169, 0.8967, 0.8931], ["N", 0.4374, 0.5938, 0.7636], ["N", 0.3781, 0.154, 0.9567], ["N", 0.9578, 0.4571, 0.7493], ["N", 0.3324, 0.4366, 0.6739], ["N", 0.9634, 0.977, 0.7596], ["Sc", 0.0391, 0.2788, 0.8087], ["Sc", 0.3203, 0.977, 0.927], ["O", 0.9156, 0.9595, 0.9101], ["O", 0.7239, 0.7029, 0.8977], ["N", 0.7507, 0.4507, 0.7305], ["B", 0.5893, 0.6298, 0.9075], ["B", 0.4122, 0.3802, 0.9176], ["N", 0.8282, 0.9281, 0.8498], ["B", 0.4084, 0.7401, 0.7088], ["B", 0.8706, 0.8802, 0.644], ["B", 0.1294, 0.0306, 0.6429], ["N", 0.1377, 0.0667, 0.6718], ["O", 0.7264, 0.257, 0.7625], ["O", 0.6892, 0.9031, 0.6857], ["O", 0.1064, 0.8702, 0.9352], ["B", 0.0297, 0.8879, 0.9559], ["O", 0.2109, 0.3623, 0.9652], ["B", 0.7775, 0.8633, 0.6938], ["B", 0.6558, 0.6419, 0.6338], ["O", 0.8535, 0.1058, 0.7968], ["B", 0.3751, 0.4592, 0.6455], ["O", 0.8414, 0.5321, 0.9253], ["O", 0.6673, 0.8869, 0.9634], ["N", 0.9455, 0.4929, 0.6322], ["O", 0.9894, 0.4545, 0.9623], ["Sc", 0.7657, 0.4348, 0.6553], ["B", 0.5175, 0.2313, 0.9557], ["B", 0.3261, 0.986, 0.6339], ["O", 0.4397, 0.372, 0.7642], ["O", 0.6263, 0.9533, 0.858], ["N", 0.191, 0.6105, 0.8695], ["O", 0.6665, 0.8995, 0.8108], ["N", 0.0445, 0.4704, 0.7987], ["N", 0.8835, 0.8664, 0.6741], ["B", 0.3244, 0.0086, 0.8678], ["O", 0.1703, 0.6252, 0.6569], ["B", 0.7812, 0.6054, 0.791], ["B", 0.0243, 0.9569, 0.6861], ["N", 0.2747, 0.9026, 0.7799], ["Sc", 0.5711, 0.6645, 0.7994], ["B", 0.0269, 0.5708, 0.6554], ["O", 0.2874, 0.2721, 0.9148], ["B", 0.9058, 0.5282, 0.901], ["O", 0.899, 0.7647, 0.9618], ["N", 0.6235, 0.0997, 0.8037], ["O", 0.036, 0.9263, 0.7144], ["B", 0.8056, 0.379, 0.7467], ["B", 0.6442, 0.3992, 0.7089], ["B", 0.928, 0.9131, 0.7338], ["O", 0.7937, 0.0857, 0.6294], ["O", 0.2184, 0.7495, 0.8212], ["O", 0.9556, 0.5869, 0.678], ["O", 0.7945, 0.8282, 0.7219], ["N", 0.6546, 0.303, 0.9594], ["N", 0.5081, 0.5485, 0.6314], ["O", 0.9528, 0.2362, 0.6646], ["O", 0.9051, 0.2933, 0.8445], ["O", 0.4175, 0.8362, 0.69], ["B", 0.7217, 0.0161, 0.9476], ["B", 0.7067, 0.9241, 0.8403], ["O", 0.6984, 0.3056, 0.8522], ["B", 0.2543, 0.6965, 0.8906], ["O", 0.4139, 0.9233, 0.9606], ["O", 0.8136, 0.1436, 0.9606], ["O", 0.3415, 0.0112, 0.7123], ["N", 0.2234, 0.8425, 0.6326], ["B", 0.179, 0.3063, 0.914], ["N", 0.0506, 0.2188, 0.9019], ["Sc", 0.1991, 0.9042, 0.7412], ["Sc", 0.2667, 0.5835, 0.8286], ["O", 0.9208, 0.4139, 0.8971], ["O", 0.3621, 0.4259, 0.7236], ["N", 0.9966, 0.9623, 0.6284], ["O", 0.2223, 0.0872, 0.758], ["O", 0.6019, 0.2965, 0.6287], ["O", 0.9554, 0.6471, 0.8847], ["O", 0.0619, 0.0466, 0.8707], ["O", 0.9037, 0.507, 0.8343], ["B", 0.9658, 0.9446, 0.853], ["O", 0.333, 0.7111, 0.7855], ["O", 0.1148, 0.1071, 0.7986], ["O", 0.2025, 0.8962, 0.8753], ["Sc", 0.4826, 0.8123, 0.9367], ["O", 0.0119, 0.7036, 0.7408], ["O", 0.6421, 0.4822, 0.7932], ["O", 0.4291, 0.0682, 0.8879], ["B", 0.716, 0.0462, 0.8016], ["B", 0.5963, 0.1784, 0.6413], ["Sc", 0.8928, 0.928, 0.8023], ["Sc", 0.8401, 0.3395, 0.9385], ["Sc", 0.1413, 0.2622, 0.666], ["O", 0.3826, 0.7437, 0.632], ["O", 0.1748, 0.3804, 0.84], ["O", 0.07, 0.0113, 0.9679], ["N", 0.7109, 0.2057, 0.659], ["B", 0.4134, 0.4696, 0.7504], ["N", 0.5286, 0.4937, 0.919], ["B", 0.4344, 0.1393, 0.7094], ["O", 0.2675, 0.0783, 0.6291], ["O", 0.6807, 0.5029, 0.6874], ["Sc", 0.8964, 0.7354, 0.9164]]}, "structure_after_r2scan": {"lattice_angstrom": [[9.567, 5.524, 0.0], [-9.567, 5.524, 0.0], [0.0, 0.0, 47.364]], "sites_fractional": [["Ga", 0.9893, 0.4927, 0.5967], ["Ga", 0.1623, 0.8243, 0.5932], ["Ga", 0.9967, 0.9914, 0.5902], ["Ga", 0.1739, 0.3383, 0.5929], ["Ga", 0.339, 0.6728, 0.594], ["Ga", 0.3249, 0.1581, 0.5904], ["Ga", 0.4959, 0.5004, 0.5927], ["Ga", 0.6733, 0.8321, 0.5901], ["Ga", 0.4963, 0.0009, 0.5929], ["Ga", 0.6614, 0.3266, 0.592], ["Ga", 0.8273, 0.6553, 0.5915], ["Ga", 0.8363, 0.1628, 0.5925], ["N", 0.1641, 0.6585, 0.5805], ["N", 0.3291, 0.9945, 0.5773], ["N", 0.1629, 0.1657, 0.5788], ["N", 0.3346, 0.5061, 0.5786], ["N", 0.5062, 0.8372, 0.58], ["N", 0.4931, 0.3296, 0.58], ["N", 0.6651, 0.6634, 0.5775], ["N", 0.8341, 0.9965, 0.5774], ["N", 0.6672, 0.1627, 0.5791], ["N", 0.826, 0.4912, 0.5782], ["N", 0.9965, 0.8211, 0.5783], ["N", 0.003, 0.3336, 0.5805], ["Ga", 0.1657, 0.6648, 0.5389], ["Ga", 0.3326, 0.9987, 0.537], ["Ga", 0.1662, 0.1673, 0.5374], ["Ga", 0.3334, 0.5014, 0.5377], ["Ga", 0.5005, 0.8339, 0.5379], ["Ga", 0.4994, 0.3333, 0.5379], ["Ga", 0.6667, 0.6661, 0.5369], ["Ga", 0.8334, 1.0, 0.5368], ["Ga", 0.6668, 0.166, 0.5379], ["Ga", 0.8332, 0.499, 0.5376], ["Ga", 0.9999, 0.8308, 0.5374], ["Ga", 0.001, 0.3346, 0.5387], ["N", 0.0, 0.5, 0.524], ["N", 0.1667, 0.8333, 0.524], ["N", 0.0, 0.0, 0.524], ["N", 0.1667, 0.3333, 0.524], ["N", 0.3333, 0.6667, 0.524], ["N", 0.3333, 0.1667, 0.524], ["N", 0.5, 0.5, 0.524], ["N", 0.6667, 0.8333, 0.524], ["N", 0.5, 0.0, 0.524], ["N", 0.6667, 0.3333, 0.524], ["N", 0.8333, 0.6667, 0.524], ["N", 0.8333, 0.1667, 0.524], ["Ga", 0.0, 0.5, 0.4827], ["Ga", 0.1667, 0.8333, 0.4827], ["Ga", 0.0, 0.0, 0.4827], ["Ga", 0.1667, 0.3333, 0.4827], ["Ga", 0.3333, 0.6667, 0.4827], ["Ga", 0.3333, 0.1667, 0.4827], ["Ga", 0.5, 0.5, 0.4827], ["Ga", 0.6667, 0.8333, 0.4827], ["Ga", 0.5, 0.0, 0.4827], ["Ga", 0.6667, 0.3333, 0.4827], ["Ga", 0.8333, 0.6667, 0.4827], ["Ga", 0.8333, 0.1667, 0.4827], ["N", 0.1667, 0.6667, 0.4692], ["N", 0.3333, 1.0, 0.4692], ["N", 0.1667, 0.1667, 0.4692], ["N", 0.3333, 0.5, 0.4692], ["N", 0.5, 0.8333, 0.4692], ["N", 0.5, 0.3333, 0.4692], ["N", 0.6667, 0.6667, 0.4692], ["N", 0.8333, 1.0, 0.4692], ["N", 0.6667, 0.1667, 0.4692], ["N", 0.8333, 0.5, 0.4692], ["N", 0.0, 0.8333, 0.4692], ["N", 1.0, 0.3333, 0.4692], ["Ga", 0.1667, 0.6667, 0.4279], ["Ga", 0.3333, 1.0, 0.4279], ["Ga", 0.1667, 0.1667, 0.4279], ["Ga", 0.3333, 0.5, 0.4279], ["Ga", 0.5, 0.8333, 0.4279], ["Ga", 0.5, 0.3333, 0.4279], ["Ga", 0.6667, 0.6667, 0.4279], ["Ga", 0.8333, 1.0, 0.4279], ["Ga", 0.6667, 0.1667, 0.4279], ["Ga", 0.8333, 0.5, 0.4279], ["Ga", 0.0, 0.8333, 0.4279], ["Ga", 1.0, 0.3333, 0.4279], ["N", 0.0, 0.5, 0.4144], ["N", 0.1667, 0.8333, 0.4144], ["N", 0.0, 0.0, 0.4144], ["N", 0.1667, 0.3333, 0.4144], ["N", 0.3333, 0.6667, 0.4144], ["N", 0.3333, 0.1667, 0.4144], ["N", 0.5, 0.5, 0.4144], ["N", 0.6667, 0.8333, 0.4144], ["N", 0.5, 0.0, 0.4144], ["N", 0.6667, 0.3333, 0.4144], ["N", 0.8333, 0.6667, 0.4144], ["N", 0.8333, 0.1667, 0.4144], ["Ga", 0.0, 0.5, 0.373], ["Ga", 0.1667, 0.8333, 0.373], ["Ga", 0.0, 0.0, 0.373], ["Ga", 0.1667, 0.3333, 0.373], ["Ga", 0.3333, 0.6667, 0.373], ["Ga", 0.3333, 0.1667, 0.373], ["Ga", 0.5, 0.5, 0.373], ["Ga", 0.6667, 0.8333, 0.373], ["Ga", 0.5, 0.0, 0.373], ["Ga", 0.6667, 0.3333, 0.373], ["Ga", 0.8333, 0.6667, 0.373], ["Ga", 0.8333, 0.1667, 0.373], ["N", 0.1667, 0.6667, 0.3595], ["N", 0.3333, 1.0, 0.3595], ["N", 0.1667, 0.1667, 0.3595], ["N", 0.3333, 0.5, 0.3595], ["N", 0.5, 0.8333, 0.3595], ["N", 0.5, 0.3333, 0.3595], ["N", 0.6667, 0.6667, 0.3595], ["N", 0.8333, 1.0, 0.3595], ["N", 0.6667, 0.1667, 0.3595], ["N", 0.8333, 0.5, 0.3595], ["N", 0.0, 0.8333, 0.3595], ["N", 1.0, 0.3333, 0.3595], ["H", 0.3333, 1.0, 0.338], ["H", 0.1667, 0.1667, 0.338], ["H", 0.3333, 0.5, 0.338], ["H", 0.5, 0.8333, 0.338], ["H", 0.6667, 0.6667, 0.338], ["H", 0.6667, 0.1667, 0.338], ["H", 0.8333, 0.5, 0.338], ["H", 0.0, 0.8333, 0.338], ["H", 1.0, 0.3333, 0.338], ["Ga", 0.9963, 0.4961, 0.9985], ["Ga", 0.1854, 0.8411, 0.0026], ["Ga", 0.0081, 0.0075, 0.0032], ["Ga", 0.1688, 0.338, 0.0015], ["Ga", 0.3342, 0.6683, 0.9986], ["Ga", 0.3309, 0.1678, 0.9955], ["Ga", 0.5019, 0.5033, 0.0057], ["Ga", 0.6691, 0.8447, 0.0], ["Ga", 0.4885, 0.9945, 0.9988], ["Ga", 0.6686, 0.3336, 0.9981], ["Ga", 0.845, 0.6819, 0.9981], ["Ga", 0.8333, 0.1662, 0.9993], ["N", 0.1661, 0.6647, 0.0122], ["N", 0.3357, 0.0119, 0.0151], ["N", 0.1759, 0.1759, 0.0141], ["N", 0.3376, 0.5065, 0.0149], ["N", 0.4976, 0.8319, 0.0141], ["N", 0.5002, 0.3348, 0.0125], ["N", 0.6721, 0.6744, 0.0114], ["N", 0.8382, 0.0028, 0.0143], ["N", 0.6628, 0.1623, 0.0128], ["N", 0.8326, 0.5069, 0.0117], ["N", 0.0122, 0.8374, 0.0141], ["N", 0.9986, 0.3319, 0.014], ["Ga", 0.1661, 0.6654, 0.0543], ["Ga", 0.3342, 0.0025, 0.0554], ["Ga", 0.1698, 0.1686, 0.0548], ["Ga", 0.3328, 0.501, 0.0557], ["Ga", 0.4989, 0.8331, 0.0546], ["Ga", 0.4995, 0.3309, 0.0543], ["Ga", 0.6689, 0.6692, 0.0547], ["Ga", 0.8338, 0.0013, 0.0551], ["Ga", 0.6656, 0.1653, 0.0539], ["Ga", 0.833, 0.5007, 0.0536], ["Ga", 0.0017, 0.8333, 0.055], ["Ga", 0.999, 0.3324, 0.0547], ["N", 0.0, 0.5, 0.0683], ["N", 0.1667, 0.8333, 0.0683], ["N", 0.0, 0.0, 0.0683], ["N", 0.1667, 0.3333, 0.0683], ["N", 0.3333, 0.6667, 0.0683], ["N", 0.3333, 0.1667, 0.0683], ["N", 0.5, 0.5, 0.0683], ["N", 0.6667, 0.8333, 0.0683], ["N", 0.5, 0.0, 0.0683], ["N", 0.6667, 0.3333, 0.0683], ["N", 0.8333, 0.6667, 0.0683], ["N", 0.8333, 0.1667, 0.0683], ["Ga", 0.0, 0.5, 0.1097], ["Ga", 0.1667, 0.8333, 0.1097], ["Ga", 0.0, 0.0, 0.1097], ["Ga", 0.1667, 0.3333, 0.1097], ["Ga", 0.3333, 0.6667, 0.1097], ["Ga", 0.3333, 0.1667, 0.1097], ["Ga", 0.5, 0.5, 0.1097], ["Ga", 0.6667, 0.8333, 0.1097], ["Ga", 0.5, 0.0, 0.1097], ["Ga", 0.6667, 0.3333, 0.1097], ["Ga", 0.8333, 0.6667, 0.1097], ["Ga", 0.8333, 0.1667, 0.1097], ["N", 0.1667, 0.6667, 0.1232], ["N", 0.3333, 1.0, 0.1232], ["N", 0.1667, 0.1667, 0.1232], ["N", 0.3333, 0.5, 0.1232], ["N", 0.5, 0.8333, 0.1232], ["N", 0.5, 0.3333, 0.1232], ["N", 0.6667, 0.6667, 0.1232], ["N", 0.8333, 1.0, 0.1232], ["N", 0.6667, 0.1667, 0.1232], ["N", 0.8333, 0.5, 0.1232], ["N", 0.0, 0.8333, 0.1232], ["N", 1.0, 0.3333, 0.1232], ["Ga", 0.1667, 0.6667, 0.1645], ["Ga", 0.3333, 1.0, 0.1645], ["Ga", 0.1667, 0.1667, 0.1645], ["Ga", 0.3333, 0.5, 0.1645], ["Ga", 0.5, 0.8333, 0.1645], ["Ga", 0.5, 0.3333, 0.1645], ["Ga", 0.6667, 0.6667, 0.1645], ["Ga", 0.8333, 1.0, 0.1645], ["Ga", 0.6667, 0.1667, 0.1645], ["Ga", 0.8333, 0.5, 0.1645], ["Ga", 0.0, 0.8333, 0.1645], ["Ga", 1.0, 0.3333, 0.1645], ["N", 0.0, 0.5, 0.178], ["N", 0.1667, 0.8333, 0.178], ["N", 0.0, 0.0, 0.178], ["N", 0.1667, 0.3333, 0.178], ["N", 0.3333, 0.6667, 0.178], ["N", 0.3333, 0.1667, 0.178], ["N", 0.5, 0.5, 0.178], ["N", 0.6667, 0.8333, 0.178], ["N", 0.5, 0.0, 0.178], ["N", 0.6667, 0.3333, 0.178], ["N", 0.8333, 0.6667, 0.178], ["N", 0.8333, 0.1667, 0.178], ["Ga", 0.0, 0.5, 0.2193], ["Ga", 0.1667, 0.8333, 0.2193], ["Ga", 0.0, 0.0, 0.2193], ["Ga", 0.1667, 0.3333, 0.2193], ["Ga", 0.3333, 0.6667, 0.2193], ["Ga", 0.3333, 0.1667, 0.2193], ["Ga", 0.5, 0.5, 0.2193], ["Ga", 0.6667, 0.8333, 0.2193], ["Ga", 0.5, 0.0, 0.2193], ["Ga", 0.6667, 0.3333, 0.2193], ["Ga", 0.8333, 0.6667, 0.2193], ["Ga", 0.8333, 0.1667, 0.2193], ["N", 0.1667, 0.6667, 0.2329], ["N", 0.3333, 1.0, 0.2329], ["N", 0.1667, 0.1667, 0.2329], ["N", 0.3333, 0.5, 0.2329], ["N", 0.5, 0.8333, 0.2329], ["N", 0.5, 0.3333, 0.2329], ["N", 0.6667, 0.6667, 0.2329], ["N", 0.8333, 1.0, 0.2329], ["N", 0.6667, 0.1667, 0.2329], ["N", 0.8333, 0.5, 0.2329], ["N", 0.0, 0.8333, 0.2329], ["N", 1.0, 0.3333, 0.2329], ["H", 0.3333, 1.0, 0.2544], ["H", 0.1667, 0.1667, 0.2544], ["H", 0.3333, 0.5, 0.2544], ["H", 0.5, 0.8333, 0.2544], ["H", 0.6667, 0.6667, 0.2544], ["H", 0.6667, 0.1667, 0.2544], ["H", 0.8333, 0.5, 0.2544], ["H", 0.0, 0.8333, 0.2544], ["H", 1.0, 0.3333, 0.2544], ["O", 0.2958, 0.8122, 0.9115], ["O", 0.444, 0.6609, 0.8309], ["Sc", 0.0598, 0.4061, 0.8737], ["B", 0.8332, 0.1755, 0.6548], ["O", 0.5134, 0.2779, 0.7838], ["B", 0.2485, 0.7346, 0.6421], ["O", 0.2073, 0.4621, 0.9206], ["B", 0.0933, 0.1039, 0.7708], ["O", 0.069, 0.368, 0.7664], ["O", 0.749, 0.6062, 0.6294], ["B", 0.9762, 0.649, 0.7604], ["O", 0.2459, 0.365, 0.6307], ["B", 0.9617, 0.5701, 0.8072], ["Sc", 0.8811, 0.6781, 0.7085], ["O", 0.319, 0.6235, 0.9598], ["N", 0.4656, 0.033, 0.6329], ["O", 0.9783, 0.8918, 0.8368], ["B", 0.5621, 0.4234, 0.7818], ["O", 0.323, 0.7827, 0.7369], ["O", 0.4971, 0.7216, 0.908], ["O", 0.3803, 0.6579, 0.7027], ["N", 0.6332, 0.0102, 0.923], ["O", 0.3557, 0.1029, 0.8398], ["N", 0.5837, 0.3211, 0.6936], ["B", 0.2678, 0.8452, 0.7973], ["B", 0.9788, 0.0914, 0.8965], ["B", 0.3805, 0.5349, 0.7013], ["B", 0.029, 0.4635, 0.7706], ["B", 0.832, 0.4027, 0.8445], ["B", 0.6249, 0.2416, 0.7828], ["O", 0.7233, 0.804, 0.6325], ["Sc", 0.565, 0.1478, 0.8484], ["Sc", 0.3, 0.1326, 0.7987], ["Sc", 0.5362, 0.9105, 0.6632], ["N", 0.9321, 0.6576, 0.7892], ["Sc", 0.0593, 0.7702, 0.851], ["N", 0.7506, 0.7467, 0.7929], ["B", 0.3547, 0.7274, 0.7605], ["B", 0.2426, 0.4884, 0.949], ["Sc", 0.6842, 0.9071, 0.8927], ["N", 0.418, 0.6451, 0.7622], ["N", 0.3687, 0.1555, 0.9557], ["N", 0.9526, 0.5089, 0.7516], ["N", 0.3383, 0.4565, 0.6757], ["N", 0.9577, 0.0036, 0.7609], ["Sc", 0.0311, 0.3124, 0.8081], ["Sc", 0.2834, 0.9953, 0.9199], ["O", 0.8803, 0.9737, 0.9104], ["O", 0.6909, 0.7101, 0.8973], ["N", 0.7451, 0.4991, 0.7311], ["B", 0.5588, 0.6397, 0.9088], ["B", 0.3914, 0.3916, 0.9181], ["N", 0.7999, 0.9484, 0.8505], ["B", 0.3633, 0.7671, 0.7096], ["B", 0.8677, 0.8887, 0.6449], ["B", 0.1257, 0.0381, 0.6428], ["N", 0.1365, 0.0881, 0.6705], ["O", 0.7211, 0.3002, 0.7615], ["O", 0.6512, 0.8589, 0.6866], ["O", 0.0749, 0.8806, 0.9313], ["B", 0.0079, 0.8972, 0.954], ["O", 0.2044, 0.3709, 0.9643], ["B", 0.7663, 0.8625, 0.695], ["B", 0.6522, 0.6487, 0.6346], ["O", 0.8446, 0.1377, 0.7975], ["B", 0.3728, 0.471, 0.6471], ["O", 0.8188, 0.5378, 0.9251], ["O", 0.6503, 0.8902, 0.9633], ["N", 0.9294, 0.4876, 0.6335], ["O", 0.9728, 0.4529, 0.9618], ["Sc", 0.7493, 0.455, 0.658], ["B", 0.5088, 0.2297, 0.9549], ["B", 0.3171, 0.9835, 0.6338], ["O", 0.4769, 0.4698, 0.7721], ["O", 0.6065, 0.9871, 0.858], ["N", 0.1787, 0.6373, 0.87], ["O", 0.65, 0.937, 0.8106], ["N", 0.0505, 0.5167, 0.7995], ["N", 0.8814, 0.8911, 0.6751], ["B", 0.3166, 0.0506, 0.8668], ["O", 0.1569, 0.6222, 0.6572], ["B", 0.7892, 0.6459, 0.7921], ["B", 0.0215, 0.9883, 0.6864], ["N", 0.2658, 0.9532, 0.7824], ["Sc", 0.5505, 0.7163, 0.7977], ["B", 0.0132, 0.5691, 0.656], ["O", 0.2674, 0.2828, 0.9134], ["B", 0.8944, 0.5456, 0.9017], ["O", 0.8819, 0.7721, 0.9618], ["N", 0.6189, 0.1443, 0.803], ["O", 0.0408, 0.9774, 0.7151], ["B", 0.8017, 0.4282, 0.7477], ["B", 0.6575, 0.4562, 0.7068], ["B", 0.9284, 0.943, 0.7348], ["O", 0.8583, 0.1301, 0.6289], ["O", 0.213, 0.7969, 0.8237], ["O", 0.9443, 0.5924, 0.6782], ["O", 0.7973, 0.8459, 0.7232], ["N", 0.6461, 0.3001, 0.9589], ["N", 0.505, 0.5534, 0.6319], ["O", 0.9444, 0.2375, 0.6728], ["O", 0.9025, 0.3298, 0.8439], ["O", 0.3866, 0.8658, 0.69], ["B", 0.7052, 0.0205, 0.948], ["B", 0.6851, 0.9544, 0.8404], ["O", 0.6983, 0.3444, 0.853], ["B", 0.241, 0.7236, 0.8907], ["O", 0.3721, 0.897, 0.9682], ["O", 0.8072, 0.1456, 0.9604], ["O", 0.3921, 0.0989, 0.7184], ["N", 0.2135, 0.8403, 0.6327], ["B", 0.1581, 0.3181, 0.9144], ["N", 0.0254, 0.2347, 0.9042], ["Sc", 0.2187, 0.9639, 0.7421], ["Sc", 0.2543, 0.6198, 0.8285], ["O", 0.9168, 0.4365, 0.8974], ["O", 0.4122, 0.4811, 0.7248], ["N", 0.9931, 0.9566, 0.6288], ["O", 0.2193, 0.1379, 0.7583], ["O", 0.6294, 0.2895, 0.6306], ["O", 0.9441, 0.6688, 0.8864], ["O", 0.0312, 0.0669, 0.8717], ["O", 0.9036, 0.5465, 0.8349], ["B", 0.9364, 0.9649, 0.8539], ["O", 0.3302, 0.7673, 0.7871], ["O", 0.1051, 0.1445, 0.7994], ["O", 0.1943, 0.9403, 0.8763], ["Sc", 0.457, 0.8271, 0.938], ["O", 0.0272, 0.758, 0.7412], ["O", 0.6879, 0.5006, 0.7938], ["O", 0.4216, 0.1064, 0.8871], ["B", 0.7078, 0.0857, 0.8014], ["B", 0.5977, 0.1584, 0.6421], ["Sc", 0.8762, 0.9484, 0.8023], ["Sc", 0.8302, 0.3374, 0.9365], ["Sc", 0.1403, 0.2827, 0.6689], ["O", 0.3703, 0.7379, 0.6326], ["O", 0.1691, 0.4131, 0.8398], ["O", 0.0511, 0.0204, 0.9662], ["N", 0.6862, 0.1334, 0.6591], ["B", 0.433, 0.5348, 0.7517], ["N", 0.5038, 0.5079, 0.9226], ["B", 0.4873, 0.2068, 0.7066], ["O", 0.2621, 0.0787, 0.6289], ["O", 0.6936, 0.5677, 0.6873], ["Sc", 0.8589, 0.7346, 0.9166]]}, "definitions": "The barrier for holes is the channel's valence edge less the insulator's, and that for electrons is the insulator's conduction edge less the channel's. By our own rule, the glass's valence edge passes over one filled level for every 20 anions, which in oxides usually puts it 0.2 to 0.7 eV under the highest, and with nitrogen can put it further. Its conduction edge passes over up to as many empty levels that are spread over fewer than ten atoms.", "run_times": ["r²SCAN and HSE06 on the channel's crystal (4 atoms): 11 s on 16 vCPUs (Intel Xeon).", "melt, quench and vibrations of the glass with PET-MAD, 6 runs (129 atoms): 2,625 to 3,085 s each on 4 vCPUs (AMD EPYC).", "r²SCAN relaxation of the glass in the DFT code, 6 runs (129 atoms): 164 to 560 s each on 16 vCPUs (AMD EPYC, Intel Xeon).", "levels of the glass in the DFT code, once with HSE06 and twice with dielectric-dependent PBE0, 6 runs (129 atoms): 253 to 499 s each on 16 vCPUs (AMD EPYC).", "melt and quench of the insulator on the channel with PET-MAD, 10 runs (314 atoms): 795 to 2,002 s each on 16 vCPUs (AMD EPYC, Intel Xeon).", "r²SCAN relaxation of the stack in the DFT code, 10 runs (404 atoms): 683 to 1,502 s each on 16 vCPUs (AMD EPYC, Intel Xeon)."]}